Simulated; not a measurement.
{"formula": "NaCuIn2Te4", "space_group": "I-4", "property": "effective masses", "method": {"name": "r²SCAN+rVV10 without spin–orbit coupling or phonons, as the bare bands' conductivity masses, averaged over each edge's carriers at 300 K", "program": "The DFT code and BoltzTraP2 26.3.1", "known_error": "In our tests against HSE06 with spin–orbit coupling, r²SCAN's mean masses were 8% off for the electrons of 12 semiconductors and 13% off for the holes of nine, which were mostly too light."}, "notes": ["A carrier's mass is the harmonic mean over directions.", "The distance to the next band is the least at one k-point, among the states within 0.1 eV of the edge.", "Spin–orbit coupling on its heavy atoms can change the masses markedly.", "The remaining notes are on the crystal's structure and ground state.", "r²SCAN+rVV10 puts Cu's and Ag's filled d levels too high, so such a compound's gap is typically 0.6 to 1.1 eV too narrow, and can close.", "With spin–orbit coupling a gap in r²SCAN+rVV10 is usually too narrow, so it needn't be nearer the real one than the gap without."], "values": {"electron_mass_mₑ": 0.12, "electron_masses_by_direction_mₑ": {"in the ab plane": 0.12, "along c": 0.13}, "electron_density_of_states_mass_mₑ": 0.11, "effective_density_of_conduction_states_at_300_K_per_cm3": 9.4e+17, "conduction_bottom_at": "Γ", "distance_to_the_next_conduction_band_eV": 1.35, "hole_mass_mₑ": 0.86, "hole_masses_by_direction_mₑ": {"in the ab plane": 0.85, "along c": 0.87}, "hole_density_of_states_mass_mₑ": 1.3, "effective_density_of_valence_states_at_300_K_per_cm3": 3.9e+19, "valence_top_at": "Γ", "distance_to_the_next_valence_band_eV": 0.0}, "structure": {"cell": {"a": 6.458, "c": 12.81}, "sites": [["Na", "2a", 0, 0, 0], ["Cu", "2c", 0, 0.5, 0.25], ["In", "2b", 0, 0, 0.5], ["In", "2d", 0, 0.5, 0.75], ["Te", "8g", 0.2252, 0.2557, 0.364]], "relaxed_in": "r²SCAN+rVV10", "starting_structure": "a calculated one from the Open Quantum Materials Database"}, "ground_state": {"method": "r²SCAN+rVV10", "program": "dft", "energy_above_hull_meV_per_atom": 49, "magnetic_order": "none"}, "run_times": {"this_property": ["r²SCAN+rVV10 single point with band energies (8 atoms, 5×5×5 k-mesh, bands at 34 k-points): 25 s on 4 vCPUs (Intel Xeon).", "r²SCAN+rVV10 single point with band energies, 5 runs (8 atoms, 5×5×5 k-mesh): from 14 s (bands at 320 k-points) to 33 s (bands at 196 k-points) on 16 vCPUs, summing to 1.7 min.", "BoltzTraP2, band interpolation and Boltzmann transport (8 atoms, 4 bands, 679 irreducible k-points): 16 s on 4 vCPUs (AMD EPYC).", "Together these used 30 vCPU-minutes."]}}